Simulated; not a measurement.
{"formula": "ZnTiF6", "space_group": "R-3", "property": "lattice thermal conductivity", "of": {"temperature_K": 600}, "method": {"name": "the phonons' Boltzmann equation with three-phonon, four-phonon and isotope scattering, and wave-like tunnelling between branches, on forces from r²SCAN", "program": "Our DFT code, phono3py 4.13 and FourPhonon 1.3, with our own scripts for the force constants", "known_error": "In our tests near 300 K, some in PBEsol, crystals that were too anharmonic for this method or had imaginary modes came out at 0.3 to 4 times the measured value."}, "notes": ["The crystal is taken as perfectly ordered, and any mixing of its elements on one kind of site, as in a solid solution, would usually lower the conductivity, and greatly if their masses differ widely.", "Wavevectors q are in the reciprocal axes of the conventional cell.", "The remaining notes are on the crystal's structure and ground state.", "The gap of a halide in r²SCAN is typically 25 to 35% too narrow, by our tests."], "caution": "Some of these results are doubtful; see the notes after them.", "values": {"conductivity_W_per_m_K": null}, "structure": {"cell": {"a": 5.147, "c": 13.513}, "sites": [["Zn", "3a", 0, 0, 0], ["Ti", "3b", 0, 0, 0.5], ["F", "18f", 0.0135, 0.4004, 0.2468]], "relaxed_in": "r²SCAN", "starting_structure": "a calculated one from the Materials Project"}, "ground_state": {"method": "r²SCAN", "program": "our DFT code", "energy_above_hull_meV_per_atom": 0, "magnetic_order": "none"}, "notes_on_the_results": {"notes": ["The conductivity isn't settled, since at 600 K the calculated widths of its phonons are on average 9.5% of their frequencies, and we trust this perturbation theory only up to 8%. The fitted force constants give no imaginary phonon.", "The solution itself came to 1.99 W/(m K), as a mean over directions. That and the figures below may be far off, and count as no values. In our tests, crystals that were too anharmonic mostly came out at 0.4 to 0.9 times their measured conductivities, but CuI at 4 times. The force constants were fitted to the forces in 170 randomly displaced supercells, with Born charges found by perturbation theory in our DFT code with r²SCAN.", "By direction, the solution came to 1.84 W/(m K) in the plane of a and b, and 2.30 along c.", "The heat capacity is 3.04 MJ/(m³ K). In displacements as large as classical thermal motion's, the cubic forces are 27% of the harmonic ones. The strongest bonds set that figure, which says little of a loosely held atom. Over all the modes, most of which carry little heat, the phonons' widths are on average 9.5% of their frequencies. Four-phonon collisions make 28% of the scattering of those that carry the heat.", "Half of the heat is carried by phonons below 67 cm⁻¹, and nine tenths below 477, in a spectrum that reaches 720 and whose widest gap runs from 358 to 454. Half is carried by free paths of over 3.5 nm, in modes that hold 2.5% of the heat capacity. Half is carried by phonons that are faster than 2.7 km/s, and half by those that live longer than 1.3 ps. These medians follow whichever modes still carry the heat, so more scattering can raise them.", "By frequency, in steps of 100 cm⁻¹ from zero, the shares of the heat are 72, 12, 4, 2, 1 and 5%, with 4% above 600. By branch, counted from the lowest at each wavevector, the first 6 carry 31, 28, 16, 1, 2 and 2%, and the other 18 together 21%.", "These are the 8 modes with the largest shares of the heat on this mesh of 1,089 wavevectors, each with its number of equivalent wavevectors, its frequency, speed and lifetime, and their joint share: branch 1 at q = (1/11, 0, 0), ×6, 18 cm⁻¹, 3.6 km/s, 13 ps, 4.1%; branch 2 at q = (1/11, 0, 0), ×6, 21 cm⁻¹, 3.8 km/s, 10 ps, 3.7%; branch 3 at q = (1/11, 0, 0), ×6, 28 cm⁻¹, 4.8 km/s, 4.5 ps, 2.7%; branch 2 at q = (0, 1/11, 1/3), ×6, 29 cm⁻¹, 3.4 km/s, 7.5 ps, 2.4%; branch 3 at q = (0, 0, 1/3), ×2, 40 cm⁻¹, 4.6 km/s, 5.7 ps, 1.5%; branch 3 at q = (1/11, 0, 1/3), ×6, 47 cm⁻¹, 4.2 km/s, 2.5 ps, 1.2%; branch 1 at q = (0, 1/11, 1/3), ×6, 24 cm⁻¹, 2.4 km/s, 7.2 ps, 1.1%; branch 2 at q = (1/11, 1/11, 1/3), ×6, 39 cm⁻¹, 3.5 km/s, 4.3 ps, 1.1%. The modes nearest Γ also stand for the longer waves that the mesh misses, so their shares, and those of the lowest frequencies, depend on the mesh. The four-phonon rates are sampled at random, so the lifetime and share of a mode that is scattered mostly that way can be far off.", "It would be 29% higher without four-phonon scattering, the same with one isotope of each element, and the same by relaxation times, which treat every collision as resisting the flow. Tunnelling between modes gives 31% of it, or 0.62 W/(m K), which is left out of the shares of the heat above. Our own correction for the longest sound waves, which phono3py's mesh samples poorly, gives 6% of the conductivity. In grains of 100 nm, whose walls scatter every phonon, it is 1.88 W/(m K), or 94% as much. That includes 0.62 W/(m K) of tunnelling, which was calculated again with the walls' scattering added to the modes' widths. Of the heat in those grains, tunnelling aside, half is carried below 71 cm⁻¹ and nine tenths below 495, and the lowest three branches carry 72%. With tunnelling, the conductivity within such a grain is 1.75 W/(m K) along a, 1.75 along b and 2.14 along c. Tunnelling isn't calculated again for the mean values without four-phonon scattering and with one isotope of each element, but is held at 0.62 W/(m K).", "By the fitted force constants, the lowest optical mode at Γ is 102 cm⁻¹, with 100% of its kinetic energy on F; and the lowest mode of the waves that double the cell, at q = (0, 1/2, 1), is 61 cm⁻¹, with 40% of its kinetic energy on Zn, 38% on F and 22% on Ti. A mode can be low because its atoms are heavy, so these shares needn't show which atom is held most loosely.", "At 600 K its phonons are strongly damped. Heat then also shifts their frequencies, which is left out, and can change the value by a third or more.", "A separate calculation of its harmonic spectrum, by frozen waves, found no imaginary mode at its own wavevectors.", "The remaining notes are on the crystal's structure and ground state.", "An estimate puts this formula's other structure higher. It rests on a stored DFT result in ABINIT's r²SCAN, shifted by a fit to the scale of our DFT code's r²SCAN. Only the shift depends on a structure that a learned potential relaxed."]}, "run_times": {"this_property": ["Drawing of randomly displaced supercells: 2 s on 4 vCPUs (AMD EPYC).", "Our DFT code, r²SCAN single point, 174 runs: from 7 s (24 atoms, 12 k-points) to 25 s (40 atoms, 12 k-points) on 4 vCPUs (AMD EPYC), summing to 44 min.", "Our DFT code, r²SCAN DFPT permittivity and Born charges with their ground state (8 atoms, 98 k-points, further k-points of its own for the field's response): 8 s on 16 vCPUs (AMD EPYC).", "phono3py and FourPhonon, phonon Boltzmann transport with three-phonon scattering and randomly sampled four-phonon processes, after a fit of force constants to given forces (8 atoms, 1,089 three-phonon q-points): 2.8 min on 16 vCPUs (Intel Xeon).", "Together these used 3.7 vCPU-hours."]}}